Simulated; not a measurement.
{"formula": "RbK(OH)Cl", "space_group": "P2_1/m", "property": "band gap", "method": {"name": "HSE06, without phonons or spin–orbit coupling, but for the values that name the coupling", "program": "dft", "known_error": "In our tests on crystals other than halides to which it gave 4 to 6 eV, HSE06 missed 14 measured band gaps by 0.4 eV on average, nearly always too narrow, and 28 edges of absorption by as much, either way."}, "notes": ["Coordinates of k are in the reciprocal axes of the conventional cell."], "values": {"band_gap_eV": 5.41, "gap_type": "indirect, but nearly direct", "valence_top_at": "zone-boundary point k = (0.5, 0.5, −0.5)", "conduction_bottom_at": "Γ", "least_direct_gap_eV": 5.43, "least_direct_gap_at": "Γ", "band_gap_with_spin_orbit_eV": 5.41}, "structure": {"cell": {"a": 6.412, "b": 4.323, "c": 8.399, "beta": 106.09}, "sites": [["Rb", "2e", 0.2298, 0.25, 0.4534], ["K", "2e", 0.2106, 0.25, 0.8863], ["O", "2e", 0.7979, 0.25, 0.3234], ["H", "2e", 0.6432, 0.25, 0.2735], ["Cl", "2e", 0.6892, 0.25, 0.8242]], "relaxed_in": "r²SCAN", "starting_structure": "a calculated one from the Open Quantum Materials Database"}, "ground_state": {"method": "r²SCAN", "program": "dft", "energy_above_hull_meV_per_atom": 19, "band_gap_eV": 4.43, "magnetic_order": "none"}, "notes_on_the_results": {"notes": ["Spin–orbit coupling doesn't change the gap in r²SCAN on this structure, and so is taken not to change HSE06's."]}, "run_times": {"this_property": ["HSE06 single point with band energies (10 atoms, 30 k-points, bands at 7 k-points): 25 s on 16 vCPUs (Intel Xeon).", "r²SCAN+SOC single point with band energies (10 atoms, 50 k-points, with a search for the band edges over many further k-points): 16 s on 16 vCPUs (Intel Xeon).", "Together these used 11 vCPU-minutes.", "Of these, the runs added for a study of the band edges with spin–orbit coupling (methods run: r²SCAN+SOC) used 4.3 vCPU-minutes.", "A calculation may also rest on runs that weren't added for it."]}}